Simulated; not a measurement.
{"formula": "Sr3IrSb3", "space_group": "C2/m", "property": "relaxed structure and formation energy", "method": {"name": "r²SCAN+rVV10", "program": "dft"}, "notes": ["A learned potential took the relaxation's first steps, and DFT finished it. No distortion of lower symmetry was looked for, except any that an order of spins or orbitals brings, so the crystal may be unstable against one.", "The values with spin–orbit coupling rest on a further run, with no atom moved. All the others leave it out.", "The hull is built from a list of measured and predicted phases of these elements, in the same method. Most of those were relaxed by a learned potential and then loosely by DFT, which in a few left the potential's cell as it was.", "In our tests the cohesive energies of 22 transition metals missed by 0.4 eV per atom on average, and a compound carries its elements' errors in proportion.", "The states at the Fermi level are averaged over about 0.1 eV.", "A label such as Sr1 counts that element's sites, in the structure's order.", "The formation energy is relative to fcc Sr (ferromagnetic in r²SCAN+rVV10, unlike the real metal; the moments lower that metal by about 8 meV per Sr atom), fcc Ir and rhombohedral Sb.", "Our list of phases has no other structure of this formula, so none was compared."], "values": {"formation_energy_eV_per_atom": -0.917, "energy_above_hull_meV_per_atom": 106, "cohesive_energy_eV_per_atom": 4.03, "band_gap_eV": 0.0, "states_at_fermi_level_per_eV_per_atom": 0.46, "unenhanced_sommerfeld_coefficient_mJ_per_K2_per_mol_of_atoms": 1.08, "density_g_per_cm3": 6.46, "volume_Å3_per_atom": 30.14, "magnetic_order": "none", "formation_energy_with_spin_orbit_eV_per_atom": -0.913, "band_gap_with_spin_orbit_eV": 0.0, "states_at_fermi_level_with_spin_orbit_per_eV_per_atom": 0.45, "dimensions_of_bonding": 3, "is_polar": false, "nearest_neighbours_Å": {"Ir–Sb": 2.6, "Sb–Sb": 2.86, "Sr–Sb": 3.26}, "neighbours": {"Sr1": "6 Sb at 3.42 to 3.50 Å, 2 Ir at 3.46 Å and 3 Sr (1 at 3.59 and 2 at 4.09 Å)", "Sr2": "7 Sb at 3.29 to 3.55 Å and 1 Sr at 3.59 Å", "Sr3": "7 Sb at 3.26 to 3.63 Å, 4 Ir (2 at 3.41, 1 at 3.45 and 1 at 3.78 Å) and 3 Sr (1 at 3.68 and 2 at 4.09 Å)", "Ir": "4 Sb (2 at 2.60, 1 at 2.67 and 1 at 2.72 Å) and 5 Sr (2 at 3.41, 1 at 3.45 and 2 at 3.46 Å)", "Sb1": "3 Ir (2 at 2.60 and 1 at 2.72 Å), 6 Sr at 3.38 to 3.63 Å and 2 Sb at 3.47 Å", "Sb2": "1 Ir at 2.67 Å and 7 Sr at 3.26 to 3.52 Å", "Sb3": "1 Sb at 2.86 Å and 7 Sr at 3.29 to 3.55 Å"}, "lowest_mixture_of_other_formulas": [{"formula": "Sr5Sb4", "space_group": "Cmce", "share_of_atoms": 0.771, "formation_energy_eV_per_atom": -1.254, "structure_is_by_analogy": true}, {"formula": "IrSb2", "space_group": "P2_1/c", "share_of_atoms": 0.129, "formation_energy_eV_per_atom": -0.43, "structure_is_from": "the Materials Project"}, {"formula": "Ir", "share_of_atoms": 0.1}], "energy_above_that_mixture_meV_per_atom": 106}, "structure": {"cell": {"a": 12.02, "b": 4.514, "c": 16.343, "beta": 107.89}, "sites": [["Sr", "4i", 0.027, 0, 0.2395], ["Sr", "4i", 0.1807, 0, 0.0829], ["Sr", "4i", 0.3889, 0, 0.3934], ["Ir", "4i", 0.3234, 0, 0.6054], ["Sb", "4i", 0.1365, 0, 0.4598], ["Sb", "4i", 0.2497, 0, 0.7437], ["Sb", "4i", 0.4472, 0, 0.0675]], "relaxed_in": "r²SCAN+rVV10", "before_relaxation": {"source": "a calculated one from the Alexandria database", "space_group": "C2/m", "cell": {"a": 12.084, "b": 4.577, "c": 16.501, "beta": 108.28}, "sites": [["Sr", "4i", 0.025, 0, 0.2403], ["Sr", "4i", 0.1803, 0, 0.0824], ["Sr", "4i", 0.3862, 0, 0.3924], ["Ir", "4i", 0.3262, 0, 0.6058], ["Sb", "4i", 0.1363, 0, 0.4602], ["Sb", "4i", 0.2534, 0, 0.7443], ["Sb", "4i", 0.4481, 0, 0.0682]]}}, "notes_on_the_results": {"notes": ["No lower state came from starting with parallel or opposed spins."], "on_the_method": {"known_error": "On compounds with a large volume per atom in our tests, it missed measured formation enthalpies by 0.06 eV per atom and volumes by 1.7% on average. Its competing phases and elements may have used any of our builds. Put on one zero, their energies agreed within 0.13 meV per atom in nine of ten, but about one magnetic run in fifty ended in another state."}}, "run_times": {"relaxation_and_ground_state": ["The learned potential PET-MAD, first guess at the structure, which DFT may not use (14 atoms): 12 s on 4 vCPUs (AMD EPYC).", "r²SCAN+rVV10 single point (14 atoms, 25 k-points, spin-polarised): 33 s on 4 vCPUs (Intel Xeon).", "r²SCAN+rVV10 single point, 11 runs: from 10 s (14 atoms, 90 k-points, light settings) to 44 s (28 atoms, 48 k-points, spin-polarised, light settings) on 16 vCPUs (Intel Xeon), summing to 4.7 min.", "r²SCAN+rVV10 relaxation (14 atoms, 120 k-points, 6 steps): 21 s on 16 vCPUs (AMD EPYC).", "r²SCAN+rVV10 single point with band energies (14 atoms, 120 k-points, bands at 168 k-points): 55 s on 16 vCPUs (Intel Xeon).", "r²SCAN+rVV10 single point with density of states (14 atoms, 54 k-points, 432-point k-mesh for the density of states): 24 s on 16 vCPUs (Intel Xeon).", "r²SCAN+rVV10+SOC single point with density of states (14 atoms, 54 k-points, 432-point k-mesh for the density of states): 96 s on 16 vCPUs (Intel Xeon).", "Together these used 2.2 vCPU-hours."]}}